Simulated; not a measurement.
{"material": "amorphous SiO₂/largely crystalline HfO₂ with an oxide layer of 75% Sn and 25% La", "family": "dipole layers between amorphous silica and largely crystalline hafnia", "design": {"dopant": "Sn", "codopant": "La", "share": 25}, "added_cations_1e14_per_cm2": {"La": 1.81, "Sn": 5.44}, "method": "Learned potentials made this structure. NEP89 quenched the two films, and PET-MAD relaxed them, and then, with every mass set to 25 u, melted the middle of the stack at 5000 K, held it at 3200 K for 4.5 ps, cooled it to 1400 K in 9 ps and then to 100 K, and relaxed it. r²SCAN at 500 eV (PAW, Γ point, dipole correction) then relaxed it for up to 12 steps, towards 0.12 eV/Å. Atoms tagged 0 stayed where the potentials put them, and those tagged 2 moved as one body. The undoped stacks' and crystalline oxides' values were calculated beforehand in the DFT code, with the same PAW files. A threshold shift is the vacuum step of a blank, which is the same stack with a layer of HfO₂, less this stack's.", "check_against_measurements": "This method missed its check: for six elements, differences between mean shifts were 0.32 V off, where 0.25 was allowed and predicting no change gives 0.44. That supports a large change's direction, and not its size. The other quantities are unchecked. No measured shift was compared for Sn.", "limits": "There is no silicon channel, gate metal or fixed charge, and the layer was put at the interface by hand. The potentials have no explicit long-range electrostatics. PET-MAD's energies favour large dipoles more than r²SCAN's do, so it probably exaggerates differences between layers. The slab's free faces can set its gap. The melt's height is fixed by an assumed volume for each oxide, which the added thickness mostly repeats.", "note": "This is one small glass. Its step scatters from glass to glass by 0.6 to 1.2 V, depending on the layer, so only the mean of many is a prediction. A state's shares are as the DFT code divides it among the atoms, and another division would give other shares.", "zero_of_the_shifts": "The blank only adds HfO₂ to HfO₂, which should shift nothing, yet its vacuum step lies 0.26 ± 0.05 V from that of the stack with no layer, for an unknown cause. So the zero of these shifts is unsure by about that much, and those from the blank were mostly more negative than the measured ones. This layer's mean shift is negative from the blank and positive from the stack with no layer, so the calculation doesn't show which way it moves a threshold.", "threshold_shift_of_all_cells_V": {"mean": -0.218, "standard_error": 0.074, "cells": 124, "mean_from_the_stack_with_no_layer": 0.048}, "r2SCAN": {"vacuum_step_hafnia_less_silica_eV": -2.085, "slab_gap_eV": 3.003, "highest_filled_state_shares": {"O": 0.95, "Si": 0.0, "Hf": 0.04, "La": 0.0, "Sn": 0.01}, "lowest_empty_state_shares": {"O": 0.6, "Si": 0.02, "Hf": 0.04, "La": 0.01, "Sn": 0.34}, "threshold_shift_V": 0.18, "largest_force_left_eV_per_angstrom": 0.021, "dopants": {"La": {"effective_coordination_number": 6.51, "oxygen_bond_angstrom": 2.499, "share_of_its_oxygens_on_Si": 0.08, "share_of_its_oxygens_on_Hf": 0.85}, "Sn": {"effective_coordination_number": 4.46, "oxygen_bond_angstrom": 2.001, "share_of_its_oxygens_on_Si": 0.29, "share_of_its_oxygens_on_Hf": 0.62}}, "Si_O_Si_bridges": 44, "oxygens_on_one_Si": 8, "O_O_bonds": 0}, "structure_from_the_learned_potentials": {"cell_angstrom": [10.5, 10.5, 30.0], "elements": "O O O O O Si O Si O O O O Si O Si O Si O Si O O O O Si O Si Si Si O Si O O O Si O Si Si O Si Si O O Si O O Si O Si O O O O O O O Si Si O O O O Si O O O O O O Si O O Si O Hf O O O O Hf Hf O O Hf O O Hf O O Hf O Hf O O O O O Hf O Hf O O O O O O O Hf O O O Hf Hf Hf O O Hf O Hf Hf O O O Hf Hf Hf O O O O O O Hf Hf Hf O O Hf O O O O O O Hf La O O O O Sn O O O O O O Sn O O O La Sn O O Sn Sn Sn", "tags": "00010111010101100110000000010110111000000010110111001100010111111011110112222121121122112121222212112222122121122112121222111122211211121111121211111111111111111111111", "positions_angstrom": [[1.98, 3.914, 8.177], [7.871, 2.614, 8.294], [5.545, 5.747, 6.798], [3.209, 7.429, 9.316], [4.013, 0.08, 6.218], [9.01, 8.58, 11.874], [3.203, 2.942, 10.566], [2.671, 2.0, 11.772], [9.98, 6.447, 5.417], [8.852, 0.22, 17.198], [4.756, 4.007, 8.566], [8.638, 1.312, 10.488], [0.583, 4.335, 8.906], [5.471, 8.254, 10.619], [3.793, 8.959, 13.907], [0.914, 9.46, 9.156], [7.845, 2.907, 6.679], [4.024, 1.447, 12.452], [2.085, 10.466, 9.766], [8.814, 4.104, 6.158], [8.344, 1.584, 5.844], [6.611, 7.559, 8.475], [1.002, 4.284, 5.763], [5.262, 9.753, 6.834], [1.362, 9.98, 6.642], [8.335, 0.04, 6.366], [10.143, 5.045, 6.257], [8.185, 1.0, 12.024], [5.351, 8.254, 6.211], [2.532, 6.303, 10.372], [6.878, 6.043, 10.599], [2.798, 0.661, 8.47], [9.176, 5.069, 14.9], [6.829, 7.551, 10.073], [6.565, 0.92, 12.092], [9.176, 7.733, 6.055], [5.084, 4.227, 6.996], [10.095, 8.07, 7.352], [2.203, 3.553, 6.588], [0.196, 9.522, 7.707], [6.27, 3.27, 6.428], [4.989, 9.603, 8.421], [5.396, 1.079, 13.2], [9.394, 0.018, 7.621], [8.182, 8.342, 10.486], [4.37, 3.966, 10.132], [2.123, 1.965, 6.283], [1.299, 7.972, 12.687], [8.488, 7.46, 12.907], [3.834, 5.391, 10.618], [6.756, 10.362, 6.706], [8.835, 9.25, 5.437], [2.459, 9.098, 13.013], [4.969, 10.104, 13.818], [10.26, 2.956, 9.079], [2.582, 0.539, 6.871], [6.294, 7.138, 6.928], [3.303, 9.667, 10.453], [7.734, 7.048, 6.247], [2.128, 6.91, 11.8], [8.333, 3.911, 10.597], [7.02, 4.601, 11.267], [5.745, 3.658, 10.933], [1.195, 5.389, 10.008], [1.664, 0.985, 10.955], [10.331, 5.324, 7.859], [5.992, 2.204, 14.255], [1.857, 2.621, 13.035], [8.75, 2.672, 9.637], [8.8, 2.133, 13.004], [3.7, 4.014, 6.18], [4.269, 8.692, 9.619], [5.916, 0.249, 16.6], [1.803, 7.327, 23.056], [5.301, 0.644, 24.583], [0.053, 0.957, 22.757], [5.3, 3.451, 24.521], [1.751, 7.399, 20.964], [8.804, 2.077, 23.051], [3.984, 10.103, 16.817], [5.305, 5.265, 16.272], [1.801, 0.644, 24.579], [2.091, 0.684, 19.197], [0.742, 3.179, 15.93], [5.304, 8.704, 24.53], [5.304, 7.328, 23.06], [1.946, 9.882, 20.71], [7.519, 7.856, 18.593], [3.554, 9.992, 24.155], [1.753, 2.148, 20.83], [0.055, 9.994, 24.153], [8.162, 5.312, 17.524], [3.552, 0.958, 22.763], [8.803, 5.891, 24.581], [5.298, 5.89, 24.583], [7.057, 8.736, 22.578], [7.285, 9.268, 17.05], [0.053, 6.21, 22.761], [6.866, 3.546, 20.388], [5.378, 7.891, 20.74], [1.801, 5.89, 24.577], [3.552, 6.211, 22.761], [1.799, 3.451, 24.516], [7.052, 6.212, 22.768], [4.54, 7.5, 13.736], [3.546, 3.48, 22.566], [0.05, 4.74, 24.146], [7.005, 10.239, 18.948], [0.052, 8.731, 22.575], [2.048, 4.474, 19.861], [0.143, 3.464, 20.359], [3.549, 4.741, 24.147], [5.302, 2.076, 23.054], [10.198, 5.361, 20.244], [7.134, 4.758, 12.876], [7.054, 9.994, 24.159], [5.322, 2.276, 21.01], [1.802, 2.076, 23.047], [7.238, 8.882, 20.44], [1.806, 8.702, 24.525], [8.801, 3.452, 24.52], [0.048, 3.482, 22.563], [9.696, 4.096, 16.798], [8.956, 6.357, 18.971], [8.622, 1.111, 19.111], [3.454, 2.087, 18.723], [7.051, 3.485, 22.568], [7.053, 0.962, 22.77], [8.804, 8.703, 24.533], [8.814, 7.676, 20.896], [0.085, 7.884, 18.97], [7.051, 4.741, 24.152], [3.613, 3.232, 20.315], [3.445, 8.491, 20.362], [8.773, 2.494, 20.851], [8.808, 0.645, 24.58], [10.494, 9.143, 20.53], [7.412, 5.408, 20.012], [9.948, 2.879, 18.551], [0.078, 0.339, 19.258], [0.224, 5.625, 17.717], [3.561, 8.734, 22.573], [1.811, 10.392, 17.329], [8.804, 7.33, 23.061], [5.599, 6.266, 18.5], [3.268, 7.053, 18.91], [5.317, 8.274, 16.949], [0.639, 7.415, 14.061], [0.123, 8.529, 11.712], [1.43, 6.266, 19.23], [8.017, 2.971, 16.004], [7.339, 7.685, 15.462], [8.721, 10.056, 12.458], [7.136, 2.497, 18.713], [8.732, 10.243, 20.745], [3.763, 9.865, 18.894], [9.236, 7.062, 14.678], [3.245, 8.969, 15.437], [0.582, 0.395, 14.769], [5.06, 4.344, 19.538], [5.739, 2.637, 16.686], [7.892, 3.452, 14.111], [9.468, 8.418, 16.22], [3.538, 1.438, 15.813], [0.089, 10.023, 16.423], [1.81, 1.94, 14.897], [5.505, 6.967, 15.335]]}, "structure_after_r2SCAN": {"cell_angstrom": [10.5, 10.5, 30.0], "elements": "O O O O O Si O Si O O O O Si O Si O Si O Si O O O O Si O Si Si Si O Si O O O Si O Si Si O Si Si O O Si O O Si O Si O O O O O O O Si Si O O O O Si O O O O O O Si O O Si O Hf O O O O Hf Hf O O Hf O O Hf O O Hf O Hf O O O O O Hf O Hf O O O O O O O Hf O O O Hf Hf Hf O O Hf O Hf Hf O O O Hf Hf Hf O O O O O O Hf Hf Hf O O Hf O O O O O O Hf La O O O O Sn O O O O O O Sn O O O La Sn O O Sn Sn Sn", "tags": "00010111010101100110000000010110111000000010110111001100010111111011110112222121121122112121222212112222122121122112121222111122211211121111121211111111111111111111111", "positions_angstrom": [[1.98, 3.914, 8.177], [7.871, 2.614, 8.294], [5.545, 5.747, 6.798], [3.228, 7.399, 9.304], [4.013, 0.08, 6.218], [9.042, 8.5, 11.837], [3.213, 2.914, 10.569], [2.694, 1.939, 11.748], [9.98, 6.447, 5.417], [8.889, -0.035, 17.097], [4.756, 4.007, 8.566], [8.663, 1.261, 10.443], [0.583, 4.335, 8.906], [5.477, 8.233, 10.618], [3.854, 8.806, 13.798], [0.914, 9.46, 9.156], [7.845, 2.907, 6.679], [4.042, 1.321, 12.373], [2.093, 10.445, 9.754], [8.814, 4.104, 6.158], [8.344, 1.584, 5.844], [6.611, 7.559, 8.475], [1.002, 4.284, 5.763], [5.262, 9.753, 6.834], [1.362, 9.98, 6.642], [8.335, 0.04, 6.366], [10.143, 5.045, 6.257], [8.207, 0.907, 11.964], [5.351, 8.254, 6.211], [2.558, 6.272, 10.354], [6.872, 6.007, 10.597], [2.798, 0.661, 8.47], [9.2, 4.858, 14.822], [6.828, 7.518, 10.068], [6.588, 0.806, 12.013], [9.176, 7.733, 6.055], [5.084, 4.227, 6.996], [10.095, 8.07, 7.352], [2.203, 3.553, 6.588], [0.196, 9.522, 7.707], [6.27, 3.27, 6.428], [4.989, 9.603, 8.421], [5.411, 0.948, 13.11], [9.394, 0.018, 7.621], [8.197, 8.29, 10.461], [4.379, 3.933, 10.126], [2.123, 1.965, 6.283], [1.32, 7.897, 12.661], [8.53, 7.358, 12.85], [3.854, 5.359, 10.615], [6.756, 10.362, 6.706], [8.835, 9.25, 5.437], [2.484, 9.022, 12.979], [5.004, 9.97, 13.728], [10.26, 2.956, 9.079], [2.582, 0.539, 6.871], [6.294, 7.138, 6.928], [3.305, 9.638, 10.439], [7.734, 7.048, 6.247], [2.173, 6.841, 11.802], [8.334, 3.866, 10.619], [7.015, 4.565, 11.263], [5.75, 3.612, 10.926], [1.205, 5.377, 10.01], [1.659, 0.956, 10.942], [10.331, 5.324, 7.859], [5.978, 2.074, 14.183], [1.925, 2.533, 13.05], [8.758, 2.647, 9.63], [8.788, 2.04, 12.962], [3.7, 4.014, 6.18], [4.281, 8.671, 9.606], [5.95, 0.006, 16.519], [1.832, 7.01, 22.941], [5.329, 0.326, 24.468], [0.081, 0.64, 22.642], [5.328, 3.134, 24.406], [1.781, 7.066, 20.85], [8.832, 1.759, 22.936], [4.036, 9.834, 16.739], [5.343, 5.047, 16.101], [1.829, 0.327, 24.464], [2.119, 0.357, 19.111], [0.771, 2.93, 15.888], [5.333, 8.387, 24.415], [5.333, 7.011, 22.945], [1.969, 9.549, 20.609], [7.56, 7.57, 18.491], [3.582, 9.675, 24.04], [1.798, 1.838, 20.707], [0.083, 9.677, 24.038], [8.158, 5.04, 17.455], [3.581, 0.641, 22.648], [8.832, 5.574, 24.466], [5.327, 5.573, 24.468], [7.086, 8.419, 22.463], [7.32, 9.002, 16.946], [0.081, 5.893, 22.646], [6.9, 3.234, 20.26], [5.404, 7.572, 20.621], [1.83, 5.573, 24.462], [3.581, 5.894, 22.646], [1.828, 3.134, 24.401], [7.081, 5.894, 22.653], [4.621, 7.362, 13.576], [3.575, 3.163, 22.451], [0.079, 4.423, 24.031], [7.033, 9.94, 18.852], [0.081, 8.414, 22.46], [2.083, 4.174, 19.751], [0.175, 3.157, 20.254], [3.578, 4.424, 24.032], [5.33, 1.759, 22.939], [10.235, 5.044, 20.146], [7.098, 4.695, 12.886], [7.083, 9.677, 24.044], [5.342, 1.995, 20.898], [1.83, 1.758, 22.932], [7.259, 8.573, 20.327], [1.835, 8.385, 24.41], [8.83, 3.135, 24.405], [0.076, 3.165, 22.448], [9.689, 3.814, 16.714], [8.983, 6.063, 18.896], [8.658, 0.799, 19.02], [3.496, 1.744, 18.604], [7.08, 3.168, 22.453], [7.082, 0.644, 22.655], [8.833, 8.386, 24.418], [8.84, 7.362, 20.787], [0.125, 7.588, 18.869], [7.08, 4.424, 24.037], [3.654, 2.927, 20.16], [3.474, 8.166, 20.248], [8.8, 2.186, 20.745], [8.836, 0.328, 24.466], [10.514, 8.835, 20.43], [7.412, 5.108, 19.928], [9.972, 2.586, 18.455], [0.111, 0.036, 19.17], [0.234, 5.335, 17.62], [3.59, 8.417, 22.458], [1.841, 10.076, 17.237], [8.833, 7.013, 22.946], [5.655, 5.968, 18.356], [3.297, 6.738, 18.794], [5.36, 8.01, 16.847], [0.659, 7.314, 14.027], [0.154, 8.445, 11.675], [1.459, 5.962, 19.108], [7.999, 2.756, 15.922], [7.362, 7.44, 15.358], [8.758, 9.975, 12.425], [7.19, 2.181, 18.606], [8.758, 9.924, 20.653], [3.794, 9.55, 18.808], [9.265, 6.844, 14.588], [3.335, 8.71, 15.337], [0.612, 0.18, 14.693], [5.11, 3.953, 19.265], [5.709, 2.391, 16.65], [7.822, 3.311, 14.058], [9.479, 8.169, 16.153], [3.561, 1.183, 15.741], [0.118, 9.763, 16.317], [1.846, 1.719, 14.841], [5.522, 6.749, 15.178]]}, "run_times": ["melt and quench of 2 cells with the learned potential PET-MAD, 64 runs (167 atoms): 2,199 to 6,487 s each on 4 vCPUs (AMD EPYC, Intel Xeon).", "r²SCAN relaxation, 127 runs (167 atoms): 126 to 1,233 s each on 16 vCPUs (AMD EPYC, Intel Xeon).", "HSE06 single point, 4 runs (167 atoms): 661 to 1,401 s each on 16 vCPUs (AMD EPYC, Intel Xeon)."]}